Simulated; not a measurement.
{"formula": "KNbWO6", "space_group": "Ima2", "property": "Bader charges", "method": {"name": "r²SCAN, with Bader's analysis of the density", "program": "our DFT code", "known_error": "In our tests on over 100 crystals, our DFT code's and VASP's mean charges of an element differed by 0.01 e in the median, and by about 0.3 e at most, in perchlorates, where our DFT code's match a calculation with all the electrons."}, "notes": ["Sites are numbered by element in the order of the structure's list, and are given only where an element's atoms differ by 0.05 e or more.", "A Bader charge is not an oxidation state: in a salt it's usually smaller, and in an alloy it also counts how the atoms share the space.", "Our own script averages the atoms' charges, and gives any maximum of the density on a bond between two like atoms of a non-metal or metalloid to those atoms.", "The values leave out spin–orbit coupling.", "The remaining notes are on the crystal's structure and ground state.", "In a wide-gap oxide of Ti, V, Nb, Ta, Mo or W, the gap in r²SCAN is typically 0 to 15% below the measured edge of absorption, by our tests.", "With spin–orbit coupling a gap in r²SCAN is usually too narrow, so it needn't be nearer the real one than the gap without."], "caution": "The crystal's structure or ground state is in some doubt; see the notes after the results.", "structure": {"cell": {"a": 7.332, "b": 10.204, "c": 7.603}, "sites": [["K", "4b", 0.25, 0.1635, 0], ["Nb", "4a", 0, 0, 0.3838], ["W", "4b", 0.25, 0.7521, 0.6549], ["O", "4b", 0.25, 0.067, 0.3584], ["O", "4b", 0.25, 0.6815, 0.369], ["O", "8c", 0.0676, 0.6295, 0.6822], ["O", "8c", 0.0697, 0.63, 0.0498]], "relaxed_in": "r²SCAN", "starting_structure": "a calculated one from the Materials Project"}, "values": {"mean_charges_e": {"K": 0.91, "Nb": 2.91, "W": 3.14, "O": -1.16}, "charges_of_unlike_sites_e": {"O1": -1.22, "O2": -1.06, "O3": -1.17, "O4": -1.17}, "mean_basin_volumes_Å3": {"K": 21.9, "Nb": 9.0, "W": 9.0, "O": 15.4}}, "ground_state": {"method": "r²SCAN", "program": "our DFT code", "energy_above_hull_meV_per_atom": 0, "magnetic_order": "none"}, "notes_on_the_results": {"notes": ["The basins leave out 7% of the cell, where the density is under 0.001 electrons per bohr³.", "The remaining notes are on the crystal's structure and ground state.", "The crystal's relaxation moved far from the starting structure."]}, "run_times": {"this_property": ["Our DFT code, r²SCAN single point with Bader charges (18 atoms, 5×5×5 k-mesh): 63 s on 4 vCPUs (Intel Xeon)."]}}